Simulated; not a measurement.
{"formula": "PuPt", "space_group": "Cmcm", "property": "surface energy and work function", "of": {"face": "(0 0 1)", "termination": "PuPt, with PuPt at 2.20 Å beneath it as cut"}, "method": {"name": "r²SCAN on a slab", "program": "dft", "known_error": "In our r²SCAN tests on four faces of Fe and Ni, work functions were 0.25 to 1.0 eV too low, and Fe's mean surface energy matched measurement; other magnets' are untested."}, "notes": ["The slab was started in the crystal's magnetic order, and no other was tried at the face.", "Its f electrons can settle in other orbitals than the crystal's, which isn't checked directly. In our tests that moved a metal's surface energy by about 0.1 J/m², and made an oxide's far too high.", "The surface stress is rough: in our test on one face of a metal, it went from 0.8 to 1.9 N/m with the mesh and the thickness.", "The moments are sizes, for each element's outermost atoms, however deep those lie. Each is within a sphere whose radius is about 0.4 of its atom's shortest bond, so a change in that bond at the face changes the value by that alone.", "The cut breaks 19.0 Pu–Pt (2.98 Å) and 4.7 Pt–Pt (2.94 Å) bonds per nm², for the two new faces together.", "The slab is bare and stoichiometric. A learned potential (PET-OMat) chose its cut and starting positions, from which r²SCAN relaxed it. A reconstruction may have been missed, and no other thickness was tried.", "The values leave out spin–orbit coupling.", "The remaining notes are on the crystal's structure and ground state.", "A partly filled 5f shell has several states in r²SCAN, and a calculation can end in one that is up to 0.1 eV per atom above the lowest, with another gap and another ranking of the magnetic orders. In our tests, r²SCAN's volumes for metals with moments on plutonium ran from 6% too small to 10% too large.", "The ground state's moments on plutonium are the spins alone, without the orbital moments that spin–orbit coupling brings. The real moments on plutonium, and their order, may be quite different, and in many such metals they vanish.", "DFT can miss strong correlation in the 5f bands of plutonium, so the real states at the Fermi level may be quite different.", "r²SCAN can give a metal moments that are too large, or that the real one lacks, and can choose the wrong order."], "caution": "The crystal's structure or ground state is in some doubt; see the notes after the results.", "structure": {"cell": {"a": 3.883, "b": 10.869, "c": 4.392}, "sites": [["Pu", "4c", 0, 0.1375, 0.25], ["Pt", "4c", 0, 0.4102, 0.25]], "relaxed_in": "r²SCAN", "starting_structure": "a calculated one from the Materials Project", "slab": {"atoms": 24, "thickness_A": 13.2, "surface_cell": {"a": 3.88, "b": 10.87, "gamma": 90.0}}}, "values": {"surface_energy_J_per_m2": 1.3, "work_function_eV": 3.26, "tensile_surface_stress_averaged_over_directions_N_per_m": 0.8, "outer_atoms_move_out_from_slab_middle_A": {"Pu": -0.06, "Pt": -0.21}, "moment_within_spheres_of_topmost_atoms_μB": {"Pu": 5.03}, "their_moment_within_spheres_in_the_crystal_μB": {"Pu": 4.89}}, "ground_state": {"method": "r²SCAN", "program": "dft", "energy_above_hull_meV_per_atom": 0, "magnetic_order": "antiferromagnetic", "kind_of_order_is_decided_in_this_method": false}, "notes_on_the_results": {"notes": ["The remaining notes are on the crystal's structure and ground state.", "The magnetic order is undecided, since the lowest states are too close to rank with confidence.", "Spin–orbit coupling takes the ground state's density of states at the Fermi level from 0.85 to 1.10 per eV per atom. So large a change may come from a sharp peak, and is then unreliable."]}, "run_times": {"this_property": ["The learned potential PET-OMat, first guess at the structure, which DFT may not use (8 atoms): 7 s on 4 vCPUs (Intel Xeon).", "The learned potential PET-OMat, screening and relaxations of candidate slabs, 3 runs (at most 96 atoms): from 23 s (1 face) to 2.0 min (13 faces) on 16 vCPUs (AMD EPYC), summing to 3.0 min.", "r²SCAN relaxation in a fixed cell (8 atoms, 90 k-points, spin-polarised, cell with vacuum, 4 steps): 23 min on 4 vCPUs (AMD EPYC 7R43).", "r²SCAN relaxation in a fixed cell (24 atoms, 40 k-points, spin-polarised, cell with vacuum, 4 steps): 51 min on 32 vCPUs (Intel Xeon).", "r²SCAN relaxation in a fixed cell, 2 runs (24 atoms, 36 k-points, spin-polarised, cell with vacuum): 19 min (3 steps) and 30 min (8 steps) on 16 vCPUs (Intel Xeon).", "r²SCAN single point, 4 runs (8 atoms, spin-polarised): from 87 s (1,050 k-points) to 4.1 min (182 k-points, cell with vacuum) on 16 vCPUs (Intel Xeon), summing to 9.6 min.", "r²SCAN single point, 3 runs (24 atoms, spin-polarised, cell with vacuum): from 41 min (70 k-points) to 81 min (65 k-points) on 32 vCPUs (Intel Xeon), summing to 2.9 h.", "r²SCAN relaxation in a fixed cell, with its SCF unconverged (24 atoms, 40 k-points, spin-polarised, cell with vacuum): 8.8 min on 16 vCPUs (Intel Xeon).", "r²SCAN single point, with its SCF unconverged, 3 runs (24 atoms, spin-polarised, cell with vacuum): from 12 min (70 k-points) to 16 min (65 k-points) on 16 vCPUs (Intel Xeon), summing to 41 min.", "Together these used 152 vCPU-hours.", "These runs were for 4 cuts of its faces together."]}}